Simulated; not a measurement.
{"formula": "HfZrFeGe2", "space_group": "C2/m", "property": "altermagnetism and spin splitting", "method": {"name": "r²SCAN", "program": "dft", "known_error": "Its classing of a given order agreed with a second analysis for all 137 antiferromagnets in our tests, so it is as sure as the calculated order and structure."}, "notes": ["In the calculated order, spins are opposed in half of the Fe–Fe pairs at 3.06 Å and in all at 3.95 Å. The real crystal's pattern can be another.", "The values leave out spin–orbit coupling.", "The remaining notes are on the crystal's structure and ground state.", "r²SCAN puts the magnetic metals Cr, Fe and Co too low in energy beside many of their compounds, so one that has been made can seem unstable, most of all where that element is among its competing phases.", "A non-collinear magnetic order, of which none was calculated, may be lower.", "r²SCAN can give a metal moments that are too large, or that the real one lacks, and can choose the wrong order."], "caution": "The crystal's structure or ground state is in some doubt; see the notes after the results.", "structure": {"cell": {"a": 10.06, "b": 3.95, "c": 9.691, "beta": 118.1}, "sites": [["Hf", "4i", 0.0064, 0, 0.33], ["Zr", "4i", 0.1873, 0, 0.1007], ["Fe", "4i", 0.2848, 0, 0.6332], ["Ge", "4i", 0.3544, 0, 0.424], ["Ge", "4i", 0.4798, 0, 0.1225]], "relaxed_in": "r²SCAN", "starting_structure": "a calculated one from the Open Quantum Materials Database"}, "values": {"is_altermagnet": false, "largest_spin_moment_within_a_sphere_μB": 2.1}, "ground_state": {"method": "r²SCAN", "program": "dft", "energy_above_hull_meV_per_atom": 49, "magnetic_order": "antiferromagnetic"}, "notes_on_the_results": {"notes": ["It isn't an altermagnet, since a translation takes one spin's atoms to the other's, which makes the two spins' bands the same at every k-point. None of the orders that were searched is one.", "The remaining notes are on the crystal's structure and ground state.", "Against the structure on which the magnetic orders were first compared, the lowest one's relaxation strains the crystal by up to 2.9% and shifts atoms by up to 0.09 Å."]}}